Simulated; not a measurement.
{"fragment": "Si(CH3)2(OH)", "formula": "SiC2H7O", "face": "W(110)", "about": "Part of a network of reactions for the thermal atomic layer deposition of W on itself. The slab was cut from the crystal at rev-vdW-DF2's lattice (a = 3.172 Å), and is 6.7 Å thick, with its lowest 50% of atoms held. In rev-vdW-DF2's tests of this slab with Cl, CO and an adatom, a finer k-mesh than the energies' moved an energy of adsorption by up to 0.04 eV (2.1%), a wider cell (where the site was the same) by 0.010 eV (0.5%), and more held layers by 0.02 eV (0.8%), where the percentages are of those energies' mean size.", "method": "Plane-wave PAW DFT. rev-vdW-DF2 made the structures and vibrations, from starts that learned potentials proposed, and r²SCAN+rVV10, optB88-vdW and RPBE are single points on those structures. optB88-vdW is close kin to rev-vdW-DF2, so their agreement shows little, and RPBE has no dispersion, so it binds large fragments too weakly. A star marks what is adsorbed. Each fragment is alone in its cell on a clean face, where a film that grows is crowded and rough. Energies are electronic, with no zero-point energy unless they say so. The slab is W64, with its lowest 32 atoms held, in a cell of 1.14 nm² by 25 Å, with a dipole correction. Its k-mesh is 3×3 for structures and 3×3 for energies, which are extrapolated from a Gaussian smearing of 0.2 eV. Each energy had a search for lower electronic states. rev-vdW-DF2's also tested for a magnet, and the other methods have spin only where it found one. Free molecules and solids were relaxed in rev-vdW-DF2 too, in cells and meshes of their own, and each method has one cutoff for them and the slab. Atoms count as bonded within 1.22 times the sum of their covalent radii plus 0.1 Å, and hollows of different stacking aren't told apart. Wavenumbers are with the slab held still, so by the reduced mass the stretch of a bond to one of its atoms is too low, by up to about half where that atom is much the lighter.", "search": "The learned potential PET-MAD relaxed 112 starts, which were made by docking it at random sites. It then tried 64 changes to the lowest. Another learned potential relaxed 144 more starts. DFT relaxed 5 of the proposed structures.", "known_errors": ["Against 9 binding energies of H, O and small molecules on Ru, Rh and Ir, derived from measurements, the mean absolute error was 0.33 eV (29% of the mean size) in rev-vdW-DF2, 0.49 (43%) in r²SCAN+rVV10, 0.33 (29%) in optB88-vdW and 0.29 (25%) in RPBE. In rev-vdW-DF2, all of them were too strong. RPBE's error is mostly that of NH₃ and two alkanes, which it binds too weakly or not at all. In rev-vdW-DF2, 7 differences between them of over 0.2 eV (0.61 on average) were 25% off, and 100% had the right sign. So rev-vdW-DF2 missed our pass mark (0.2 eV and 25%, with differences under 50% off and 85% right in sign). Trends between faces are barely tested. No measured case had a halogen, a precursor or a large ligand, or was on Mo or a compound.", "A random 75 early fragments were searched again, about three times as hard and from another seed. In rev-vdW-DF2 that found a state over 0.1 eV lower (3% of a mean formation energy) in 6 of them, by at most 0.8 eV. The larger ones among them had had about 50 to 65 starts on PET-MAD, where later ones have 112."], "formation_energy_eV": {"reaction": "2 CH4(g) + SiH4(g) + H2O(g) → Si(CH3)2(OH)* + 3.5 H2(g)", "rev-vdW-DF2": -1.99, "r²SCAN+rVV10": -2.28, "optB88-vdW": -1.95, "RPBE": -0.65, "range": "1.63 eV, 95% of their mean size (0.33 eV without RPBE)", "signs": "agree"}, "in_rev-vdW-DF2": {"bonded": "Si to 3 W; O to 1 W", "bonds_to_the_slab_Å": {"Si5–W(s)": [2.56, 2.83, 2.89], "O10–W(s)": [2.22]}, "own_bonds_Å": {"C1–Si5": 1.91, "Si5–C6": 1.89, "Si5–O10": 1.78}, "bader_charge_e": -0.3, "bader_charges_e": {"C1": -0.75, "Si5": 1.83, "C6": -0.69, "O10": -1.35}, "work_function_eV": {"clean": 5.02, "with_it": 4.23}, "d_band_centre_of_the_bonded_atoms_when_clean_eV": 0.0, "largest_move_of_a_slab_atom_Å": 0.1, "wavenumbers_cm-1": "71 92 109 119 175 187 211 243 252 282 362 515 585 635 661 704 711 749 811 860 1218 1278 1300 1392 1403 1407 2623 2924 2941 3010 3015 3027 3608", "poses_and_their_eV_above_it_on_the_structures_mesh": [["Si to 3 W; O to 1 W", 0.0], ["Si to 3 W; O to 1 W", 0.05], ["Si to 3 W; O to 1 W", 0.19]], "structure_Å": "C1 0.00 0.00 2.83; H2 0.84 0.24 2.13; H3 -0.10 0.91 3.45; H4 0.39 -0.83 3.44; Si5 -1.74 -0.49 2.24; C6 -2.89 -0.07 3.68; H7 -2.47 -0.47 4.62; H8 -2.98 1.02 3.77; H9 -3.89 -0.48 3.52; O10 -1.67 -2.27 2.30; H11 -2.41 -2.72 2.74; W(s) -0.03 0.20 0.09; W(s) -1.88 -2.42 0.10; W(s) -2.79 0.22 0.01"}, "run_times": ["a search for a fragment's poses with the learned potential PET-MAD (75 atoms): 677 s on 16 vCPUs (Intel Xeon).", "relaxations with a learned potential, and not DFT (75 atoms): 25 s on one shared H100.", "rev-vdW-DF2 relaxation of a slab, 6 runs (64 to 75 atoms): 78 to 748 s each on 16 vCPUs (AMD EPYC, Intel Xeon).", "rev-vdW-DF2 single point on a slab, with a search for lower electronic states, 3 runs (64 to 75 atoms): 122 to 322 s each on 16 vCPUs (AMD EPYC, Intel Xeon).", "r²SCAN+rVV10 single point on a slab, with a search for lower electronic states, 2 runs (64 to 75 atoms): 145 to 151 s each on 16 vCPUs (AMD EPYC).", "optB88-vdW single point on a slab, with a search for lower electronic states, 2 runs (64 to 75 atoms): 45 to 89 s each on 16 vCPUs (AMD EPYC, Intel Xeon).", "RPBE single point on a slab, with a search for lower electronic states, 2 runs (64 to 75 atoms): 29 to 110 s each on 16 vCPUs (AMD EPYC).", "rev-vdW-DF2 force constants of an adsorbate by finite differences in the DFT code, 2 runs (75 atoms): 977 to 3,099 s each on 16 vCPUs (AMD EPYC, Intel Xeon)."]}